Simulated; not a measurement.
{"property": "core-level binding energies and their shifts (XPS)", "surface": "bare amorphous InGaZnO₄", "species": "W(CO)6 (hexacarbonyltungsten), adsorbed whole. Its W is bonded to 1 Ga of the surface; 1 of its C is bonded to 1 O of the surface; 1 of its O is bonded to 1 Zn of the surface. Within the slab 1 Ga–O bond opened.", "structure_from": "r²SCAN+rVV10 in our DFT code relaxed it, after a search with a learned potential. It's the lowest structure found in which the adsorbate stays whole, and its reactions, which may lead lower, weren't searched for. In that functional it lies at -1.41 eV from the clean slab and the free adsorbate.", "series": ["Core levels after adsorption of compounds of W on bare amorphous InGaZnO₄, changing the ligands"], "slab": "The slab was cut from a glass that the learned potential PET-MAD-S 1.6 quenched from the melt, and that r²SCAN+rVV10 relaxed to zero stress. Its lower part is held, and carries three split water molecules. That potential placed the water, and annealed the slab, and r²SCAN+rVV10 then chose among several forms. Here its cell has 57 O, 12 Zn, 12 In, 12 Ga, 6 H, W and 6 C in all, on 1.16 nm², which makes 0.86 of the added species per nm². This is one patch of 1.2 nm² of one glass, whose sites differ from each other and from other patches'.", "definition": "A binding energy is the energy that takes one electron out of that atom's core shell, with the other electrons relaxed and the nuclei held, as in the main line of an X-ray photoelectron spectrum (XPS). It counts from the clean face's vacuum level, with the substrate's own lines held where they are on the clean face, as spectra are aligned in practice. A measured spectrum counts from the sample's Fermi level, and so lies several eV lower, so it's the distances between the lines here, the substrate's included, that compare with one. A shift is this line less the other, so that a positive one is a higher binding energy. Its initial-state part is the change in the depth of the shell's Kohn–Sham level without a hole, and its final-state part is the rest, which is negative where the hole is better screened. Satellites, multiplets and vibrations are left out.", "method": "Plane-wave PAW DFT in VASP 6.6.1, in r²SCAN, HSE06 and PBEsol, all on that one structure, with a cutoff of 450 eV, real-space projectors, Gaussian smearing of 0.05 eV, the Γ point, and the Coulomb kernel cut off across the vacuum. The PAW files are O, Zn, In_d, Ga_d, H, W_sv_GW and C. Each energy is the difference of two self-consistent total energies, with and without the hole (ΔSCF). The hole is spherical and has no spin, and the rest of the core is frozen. The runs have no spin. The electron leaves the slab. Our own classical correction turns the thin slab, with a hole in every cell, into a thick solid with one hole. It treats the hole as a charge in a layered dielectric (after Komsa and Pasquarello, Phys. Rev. Lett. 110, 095505, 2013), whose permittivity is the slab's own answer to a field in r²SCAN. With a hole the bands' fillings are held, with few or no empty bands, so VASP's warnings of too few bands and of their order are expected. The energy is minimised until a step gains under 3 meV, or for at most 16 steps (twice, if those still gain over 30), in PBEsol from the ground state's orbitals, and then in each other functional from the last one's. That aims at the state which grows out of the ground state, though where the hole pulls an empty level down, electrons can drift into it. Charges are Bader's, from critic2, and count the hole's own. They're only a rough guide to a shift, since a hole makes its atom's basin swell, and the border between two atoms of one element moves easily. So a species' gain of Bader electrons overstates what the hole draws from the slab, most of all where its atom is bonded to the surface. A bond here is a distance within about 0.4 Å of the sum of two covalent radii.", "scale": "The calculation gives only differences, so each functional is made to match one measured line of each element, which no shift depends on: W 4f7/2 at 31.4 eV from the Fermi level in tungsten (as given by the X-Ray Data Booklet), with HSE06 made to match r²SCAN on a smaller cell of it; O 1s at 539.9 eV in H2O gas (as given by Ozaki et al., 2016); C 1s at 290.84 eV in CH4 gas (as given by Wang and Chong, 2025); Zn 2p3/2 at 1021.8 eV from the Fermi level in zinc (as given by the X-Ray Data Booklet), with HSE06 made to match r²SCAN on ZnMe2 gas instead; Ga 2p3/2 at 1116.4 eV from the Fermi level in gallium (as given by the X-Ray Data Booklet), with HSE06 made to match r²SCAN on GaMe3 gas instead; In 3d5/2 at 443.9 eV from the Fermi level in indium (as given by the X-Ray Data Booklet), with HSE06 made to match r²SCAN on InMe3 gas instead. ", "known_errors": "Our lab check was on OH, water and small molecules on oxides, half of them on TiO₂. r²SCAN missed 14 measured shifts between two lines of one element in one sample by 0.30 eV on average, or 11% of their mean size (HSE06 by 0.31 eV and PBEsol by 0.29 eV), and by 1.1 at most, and had the right sign in 14 of the 14 of 0.2 eV or more. It missed 4 distances between lines of unlike elements by 0.34 eV on average, or 0.16% (HSE06 by 0.26 eV and PBEsol by 0.53 eV), and by 0.5 at most. That met our own marks. It had no case like this one, with such a species on this sort of substrate, so these values' errors may be larger. A transition metal's own line in a compound is less sure: r²SCAN missed 6 measured shifts of Ti, Cr, Fe and Co between gases by 0.45 eV on average, or 18% (HSE06 by 0.30 eV). The scale of W, Zn, Ga and In is set in a metallic crystal, and carries over to other materials less well. On such scales r²SCAN's binding energies of gases were off from measurements by -0.1 to +0.1 eV for Sn, -1.2 to -0.3 eV for Ti, -1.1 to -0.3 eV for Cr, +0.3 to +0.4 eV for Fe and +0.2 to +0.9 eV for Co (at most 0.3%), and no other element was tested. A distance between such a line and another element's has that error too, and shifts between like compounds should be surer. On the molecules by which we chose the PAW files, r²SCAN's shifts differed on average from those of all-electron PySCF, whose whole core relaxes, by 0.07 eV for W (1%; 4 molecules; 0.03 eV in the final-state part alone), 0.03 eV for O (2%; 8 molecules; 0.05 eV in the final-state part alone), 0.05 eV for C (1%; 10 molecules; 0.03 eV in the final-state part alone), 0.14 eV for Zn (6%; 3 molecules; 0.29 eV in the final-state part alone), 0.04 eV for Ga (2%; 4 molecules; 0.29 eV in the final-state part alone) and 0.04 eV for In (2%; 3 molecules; 0.08 eV in the final-state part alone). In tests on a few insulators and semiconductors, a line moved by 0.03 eV on average and 0.16 at most with the holes twice as far apart, at the same coverage (21 holes, in PBEsol); by 0.03 eV on average and 0.10 at most with a thicker slab (9 holes, in PBEsol); by 0.01 eV on average and 0.08 at most with a finer k-mesh (15 holes, in PBEsol); by 0.03 eV on average and 0.13 at most with a cutoff of 600 eV and exact projectors (9 holes, in r²SCAN). Between our thin slabs of one compound, the distance of the substrate's own lines from each other varies by up to about 0.4 eV (0.7 in SrTiO₃). No shift of a surface species from a free molecule was checked against measurements, and such a one also has the error of the face's vacuum level. The lines are for this coverage, and include the field of the species in the other cells. In three PBEsol tests outside metals, a quarter of the coverage moved a line by 0.14 to 0.37 eV, or 14 to 27% of the species' change to the vacuum level. A line also depends on its structure: bonds 0.02 Å shorter moved one molecule's Hf 4f by 0.22 eV.", "substrate": {"about": "Its own lines are of a hole on one atom near the clean slab's middle, which is only 5 Å under its outermost atoms, moved by their initial-state shifts to the mean of that element's atoms there.", "binding_energy_eV": {"In 3d5/2": {"r²SCAN": 450.38, "HSE06": 450.5, "PBEsol": 450.19}, "Ga 2p3/2": {"r²SCAN": 1123.01, "HSE06": 1123.15, "PBEsol": 1122.76}, "Zn 2p3/2": {"r²SCAN": 1027.16, "HSE06": 1027.3, "PBEsol": 1027.0}, "O 1s": {"r²SCAN": 536.04, "HSE06": 536.05, "PBEsol": 536.09}}, "standard_deviation_of_those_atoms'_levels_in_r²SCAN_eV": {"In": 0.25, "Ga": 0.2, "Zn": 0.23, "O": 0.27}, "electronic_permittivity_in_the_slab's_middle_in_r²SCAN": 4.1, "change_of_the_vacuum_level_from_the_clean_face's_in_r²SCAN_eV": -0.54}, "lines": [{"line": "W 4f7/2", "atom": "W1", "which_is": "W in W(CO)6, bonded to 6 C, and to Ga of the surface", "atoms_like_it_with_itself": 1, "bond_lengths_ang": {"C": [2.01, 2.03, 2.05, 2.05, 2.07, 2.28], "surface Ga": [2.72]}, "height_over_the_clean_face's_outermost_heavy_atom_ang": 0.8, "binding_energy_eV": {"r²SCAN": 37.98, "HSE06": 37.85, "PBEsol": 37.79}, "in_r²SCAN": {"bader_charge_without_and_with_the_hole_e": [1.48, 1.17], "species'_gain_of_bader_electrons_with_the_hole": 0.31, "correction_for_the_hole's_images_already_included_eV": 2.95}}, {"line": "O 1s", "atom": "O2", "which_is": "O in W(CO)6, bonded to C, and to Zn of the surface", "atoms_like_it_with_itself": 1, "bond_lengths_ang": {"C": [1.26], "surface Zn": [2.05]}, "height_over_the_clean_face's_outermost_heavy_atom_ang": -0.1, "binding_energy_eV": {"r²SCAN": 537.71, "HSE06": 537.7, "PBEsol": 537.68}, "shifts": [{"from": "the substrate's own line", "eV": {"r²SCAN": 1.67, "HSE06": 1.65, "PBEsol": 1.59}, "initial-state_part_in_r²SCAN_eV": 1.16, "final-state_part_in_r²SCAN_eV": 0.51}], "in_r²SCAN": {"bader_charge_without_and_with_the_hole_e": [-1.25, -0.76], "species'_gain_of_bader_electrons_with_the_hole": 0.29, "correction_for_the_hole's_images_already_included_eV": 2.85}}, {"line": "C 1s", "atom": "C3", "which_is": "C in W(CO)6, bonded to O and W, and to O of the surface", "atoms_like_it_with_itself": 1, "bond_lengths_ang": {"O": [1.26], "W": [2.28], "surface O": [1.31]}, "height_over_the_clean_face's_outermost_heavy_atom_ang": 0.2, "doubt": "Its energy was slow to settle, probably as electrons drifted into a level that the hole pulls down. So every functional's value may include some or all of that transfer, and a measured line may be split, or lie higher. ", "binding_energy_eV": {"r²SCAN": 293.66, "HSE06": 294.02, "PBEsol": 293.55}, "in_r²SCAN": {"bader_charge_without_and_with_the_hole_e": [1.28, 0.37], "species'_gain_of_bader_electrons_with_the_hole": 0.87, "correction_for_the_hole's_images_already_included_eV": 2.86}}, {"line": "O 1s", "atom": "O4", "which_is": "O in W(CO)6, bonded to C", "atoms_like_it_with_itself": 5, "bond_lengths_ang": {"C": [1.15]}, "height_over_the_clean_face's_outermost_heavy_atom_ang": -1.0, "binding_energy_eV": {"r²SCAN": 539.2, "HSE06": 539.23, "PBEsol": 539.07}, "shifts": [{"from": "the substrate's own line", "eV": {"r²SCAN": 3.16, "HSE06": 3.18, "PBEsol": 2.98}, "initial-state_part_in_r²SCAN_eV": 2.78, "final-state_part_in_r²SCAN_eV": 0.38}], "in_r²SCAN": {"bader_charge_without_and_with_the_hole_e": [-1.18, -0.73], "species'_gain_of_bader_electrons_with_the_hole": 0.25, "range_of_the_like_atoms'_initial-state_shifts_from_this_one_eV": [-0.06, 0.41], "correction_for_the_hole's_images_already_included_eV": 2.88}}, {"line": "C 1s", "atom": "C5", "which_is": "C in W(CO)6, bonded to O and W", "atoms_like_it_with_itself": 5, "bond_lengths_ang": {"O": [1.14], "W": [2.03]}, "height_over_the_clean_face's_outermost_heavy_atom_ang": 2.0, "doubt": "Its energy was slow to settle, probably as electrons drifted into a level that the hole pulls down. So every functional's value may include some or all of that transfer, and a measured line may be split, or lie higher. ", "binding_energy_eV": {"r²SCAN": 293.16, "HSE06": 293.65, "PBEsol": 293.02}, "in_r²SCAN": {"bader_charge_without_and_with_the_hole_e": [0.89, 0.33], "species'_gain_of_bader_electrons_with_the_hole": 0.29, "range_of_the_like_atoms'_initial-state_shifts_from_this_one_eV": [-0.27, 0.2], "correction_for_the_hole's_images_already_included_eV": 2.98}}, {"line": "Zn 2p3/2", "atom": "Zn6", "which_is": "surface Zn bonded to 3 O, and to O of the species", "atoms_like_it_with_itself": 1, "bond_lengths_ang": {"O": [1.91, 1.94, 2.03], "species O": [2.05]}, "height_over_the_clean_face's_outermost_heavy_atom_ang": -1.6, "binding_energy_eV": {"r²SCAN": 1027.46, "HSE06": 1027.6, "PBEsol": 1027.31}, "shifts": [{"from": "the substrate's own line", "eV": {"r²SCAN": 0.3, "HSE06": 0.31, "PBEsol": 0.32}, "initial-state_part_in_r²SCAN_eV": 0.15, "final-state_part_in_r²SCAN_eV": 0.15}], "in_r²SCAN": {"bader_charge_without_and_with_the_hole_e": [1.34, 1.94], "correction_for_the_hole's_images_already_included_eV": 2.69}}, {"line": "O 1s", "atom": "O7", "which_is": "surface O bonded to Ga, and to C of the species", "atoms_like_it_with_itself": 1, "bond_lengths_ang": {"Ga": [1.88], "species C": [1.31]}, "height_over_the_clean_face's_outermost_heavy_atom_ang": 0.4, "binding_energy_eV": {"r²SCAN": 537.78, "HSE06": 537.8, "PBEsol": 537.76}, "shifts": [{"from": "the substrate's own line", "eV": {"r²SCAN": 1.74, "HSE06": 1.76, "PBEsol": 1.68}, "initial-state_part_in_r²SCAN_eV": 1.05, "final-state_part_in_r²SCAN_eV": 0.69}], "in_r²SCAN": {"bader_charge_without_and_with_the_hole_e": [-1.23, -0.72], "correction_for_the_hole's_images_already_included_eV": 2.86}}, {"line": "Ga 2p3/2", "atom": "Ga8", "which_is": "surface Ga bonded to 3 O, and to W of the species", "atoms_like_it_with_itself": 1, "bond_lengths_ang": {"O": [1.83, 1.86, 1.92], "species W": [2.72]}, "height_over_the_clean_face's_outermost_heavy_atom_ang": -1.8, "binding_energy_eV": {"r²SCAN": 1123.01, "HSE06": 1123.12, "PBEsol": 1122.78}, "shifts": [{"from": "the substrate's own line", "eV": {"r²SCAN": -0.01, "HSE06": -0.04, "PBEsol": 0.03}, "initial-state_part_in_r²SCAN_eV": 0.43, "final-state_part_in_r²SCAN_eV": -0.44}], "in_r²SCAN": {"bader_charge_without_and_with_the_hole_e": [1.47, 1.63], "correction_for_the_hole's_images_already_included_eV": 2.77}}], "agreement_of_the_functionals": {"shifts_whose_sign_they_agree_on": 4, "shifts_whose_sign_they_disagree_on": 0, "other_shifts_within_0.1_eV_of_zero_in_one_or_more": 1, "their_mean_span": "0.09 eV, or 6% of the shifts' mean size"}, "clean_face's_top_atoms'_binding_energies_in_r²SCAN_eV": ["Ga bonded to 4 O, 2.5 Å deep: 1122.68", "Ga bonded to 4 O, 1.2 Å deep: 1123.17", "Zn bonded to 3 O, 3.0 Å deep: 1027.48", "Zn bonded to 3 O, 1.9 Å deep: 1028.13", "O bonded to Ga and In, 0.0 Å deep: 535.19", "O bonded to 2 Ga and Zn, 3.1 Å deep: 536.43", "O bonded to Zn and 2 Ga, 0.9 Å deep: 537.14", "O bonded to Ga, Zn and In, 2.0 Å deep: 536.06", "O bonded to Ga, Zn and In, 2.1 Å deep: 536.50", "O bonded to 3 Ga, 2.8 Å deep: 535.98", "O bonded to 3 Ga, 1.5 Å deep: 537.15", "O bonded to 2 Ga, 0.4 Å deep: 535.70"], "structure": {"about": "In Å, with z along the outward normal. The atoms with lines are numbered, and the rest of the species and the slab's nearest atoms follow.", "cell_ang": [[10.829, 0.0, 0.0], [0.318, 10.751, 0.0], [0.0, 0.0, 25.0]], "atoms": ["W1 0.00 0.00 0.00", "O2 3.05 -0.14 -0.89", "C3 2.05 -0.82 -0.57", "O4 -2.06 1.58 -1.78", "C5 -1.54 0.39 1.26", "Zn6 3.27 1.21 -2.42", "O7 2.13 -2.12 -0.42", "Ga8 0.64 -0.41 -2.62", "C -1.29 0.93 -1.22", "O -2.42 0.58 1.97", "C 0.93 1.83 0.03", "O 1.47 2.83 -0.04", "C -0.77 -1.87 -0.35", "O -1.19 -2.90 -0.61", "C 0.96 -0.46 1.78", "O 1.46 -0.65 2.78", "O 1.50 1.08 -3.21", "O -0.42 -1.02 -4.02", "Ga 2.66 -2.91 -2.04", "O 3.64 3.05 -2.72", "O 1.81 -1.82 -3.18", "O 4.61 -0.03 -3.31", "Zn 6.59 0.82 -3.13", "Ga 0.94 -2.01 -4.95", "O 7.29 -0.82 -2.41", "O 6.45 2.66 -3.17", "O 9.40 2.93 -4.29", "O 4.51 -2.88 -1.94", "O 9.02 4.56 -1.69", "In 7.10 4.14 -1.90", "Ga 4.08 -0.25 -5.07", "Zn -2.29 -1.06 -3.84", "O 3.13 6.00 -2.21", "Zn 5.61 -1.53 -2.37", "In 4.87 3.23 -4.49", "O 4.17 1.51 -5.61", "Ga 2.51 4.47 -3.04", "O 7.57 0.68 -4.85", "In 0.64 2.43 -4.54", "Ga 9.77 4.50 -3.29"]}, "run_times": ["the ground state of a slab in VASP, in PBEsol and then r²SCAN and then HSE06, with its answer to a field (106 atoms): 2,521 s on 16 vCPUs (Intel Xeon).", "a core hole of a slab in VASP, in PBEsol and then r²SCAN and then HSE06, 8 runs (106 atoms): 1,287 to 3,797 s each on 16 vCPUs (AMD EPYC, Intel Xeon)."]}